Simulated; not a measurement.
{"formula": "Bi2S3", "space_group": "Pnma", "property": "barrier to an ion's migration", "of": {"ion": "S", "charge": -2, "mechanism": "vacancy", "path": "the easiest that leads in all three directions"}, "method": {"name": "r²SCAN+rVV10 in a supercell, on paths from nudged elastic bands in the learned potential PET-MAD", "program": "Our DFT code, with UPET 0.3.1 and ASE 3.30 for the paths", "known_error": "For doubly charged ions in crystals without moments we have compared only four barriers with measurements, which plain r²SCAN missed by 0.1 to 0.3 eV, three of them too low."}, "notes": ["The barrier is the least energy, above the lowest form of one isolated vacancy, at which the hops that were found join into one network in three directions. The energy to make the vacancy, its binding to other defects, and zero-point motion are left out.", "The supercell has 60 atoms and repeats every 11.1 Å, with the crystal's lattice held. The vacancy is made by removing S²⁻, against a uniform background charge, so no polaron goes with it.", "The potential's own values come from structures that the learned potential PET-MAD relaxed and DFT didn't. The potential was trained on r²SCAN, and has no notion of charge.", "An element's sites are numbered in the order in which the structure lists them.", "Fixed settings of the search for hops, unless a run says otherwise: BFGS relaxes the defect's forms to 0.015 eV/Å or for 150 steps, whichever comes first. A band starts with 5 to 9 images between its ends, and has springs of 1 eV/Å² and the improved tangent. FIRE moves it to 0.3 eV/Å or for 25 steps, and then, with its top image climbing and looser limits for the others, to 0.04 eV/Å or for 80 steps. A band that passes a resting place is split there. A top image that hasn't settled is then moved on its own, by BFGS. A hop is given up if its ends relax to other places, if over 0.12 eV/Å is left on its top image, or if an atom jumps over 2.2 Å between images. In a larger cell BFGS relaxes each form and saddle to 0.01 eV/Å or for 110 steps, with a saddle kept from moving along its band. Any band still running 120 minutes into the search is stopped, and so is any relaxation at 180 minutes.", "Fixed settings of DFT's correction of a hop: it takes up to 10 quasi-Newton steps, which start from the potential's force constants and move no atom over 0.2 Å. They end once the next is predicted to change the energy by under 0.02 eV, or 0.06 after the last that is allowed, and that change is added. A saddle whose first forces reach 0.15 eV/Å (rms) is also tested by a step off it, if any step is left.", "The values leave out spin–orbit coupling.", "The remaining notes are on the crystal's structure and ground state.", "Without spin–orbit coupling, the gap in r²SCAN+rVV10 of a compound of Pb, Bi or Po can be far wider than the real one, as it is in PbTe and Bi₂Te₃.", "With spin–orbit coupling a gap in r²SCAN+rVV10 is usually too narrow, so it needn't be nearer the real one than the gap without."], "caution": "Some of these results are doubtful; see the notes after them.", "values": {"barrier_in_all_three_directions_eV": 0.74, "hops_calculated_in_DFT": [{"between": "S2 and S3", "length_Å": 3.57, "saddle_above_the_lowest_form_eV": 0.51}, {"between": "S3 and S3", "length_Å": 3.64, "saddle_above_the_lowest_form_eV": 0.74}], "energy_above_the_lowest_form_eV": {"S2": 0.0, "S3": 0.01, "S1": 0.41}, "neighbours_of_the_moving_ion": {"at_the_limiting_saddle": "2 Bi at 2.64 Å, 1 more Bi at 3.14 Å and 3 S at 3.21 to 3.74 Å", "nearest_other_atom_there": "Bi at 3.35 Å", "nearest_Bi_there_had_they_not_moved": "2.28 Å", "nearest_Bi_when_it_is_on_its_lattice_site": "3 at 2.68 to 2.99 Å"}, "by_the_learned_potential_alone": {"barrier_in_all_three_directions_without_size_correction_eV": 0.8, "energies_along_the_limiting_hop_without_size_correction_eV": [0.0, 0.13, 0.38, 0.6, 0.73, 0.8, 0.61, 0.22, 0.01], "limiting_hop_bows_by_Å": 0.7}}, "structure": {"cell": {"a": 11.361, "b": 3.987, "c": 11.076}, "sites": [["Bi", "4c", 0.0133, 0.25, 0.1743], ["Bi", "4c", 0.3393, 0.25, 0.9672], ["S", "4c", 0.0491, 0.25, 0.6286], ["S", "4c", 0.2141, 0.25, 0.3067], ["S", "4c", 0.3784, 0.25, 0.5572]], "relaxed_in": "r²SCAN+rVV10", "starting_structure": "a measured one from the Crystallography Open Database"}, "ground_state": {"method": "r²SCAN+rVV10", "program": "our DFT code", "energy_above_hull_meV_per_atom": 0, "magnetic_order": "none"}, "notes_on_the_results": {"notes": ["As the potential relaxes it in this supercell, without DFT, the vacancy is lowest at S3. It is 0.02 eV higher at S2 and 0.37 eV higher at S1.", "The path also needs 1 other kind of hop, with a lower saddle, which this calculation left to the potential.", "The barrier isn't corrected for the strain between the defect and its periodic copies, which is often worth 0.1 eV. The potential's correction, from a cell of 240 atoms (19.9 Å), wasn't applied, since its energies, on structures that it relaxed and DFT didn't, shift there against each other by up to 0.14 eV, which for an anion's vacancy may come from a change of its charge in the potential, and not from strain.", "On the potential's vacancy and saddle, r²SCAN+rVV10 found forces of 0.08 eV/Å (rms). Relaxing them in r²SCAN+rVV10 moved atoms by up to 0.11 Å. That took 1 step for the vacancy and 1 step for the saddle.", "The easiest path, which crosses the crystal in the bc plane, takes 0.51 eV, by a calculation that rests partly on structures which only the potential relaxed.", "To the potential this lattice is squeezed, with a mean pressure of 1.1 GPa, which can shift its own values.", "In the supercell the potential has 0.59 eV for the saddle that limits its own easiest path, and on the same structures, with no atom moved, a second potential, PET-OMat, has 0.54 eV.", "The search follows a limited number of forms and hops, and can miss a lower path. Of 15 candidate hops, 9 were followed to a saddle.", "The remaining notes are on the crystal's structure and ground state.", "Only estimates put some other structures of this formula higher, so one may still be lower. They rest partly on a stored DFT result in ABINIT's r²SCAN, shifted by a fit to the scale of our DFT code's r²SCAN+rVV10, and partly on a structure that a learned potential relaxed, and DFT didn't."]}, "run_times": {"this_property": ["The learned potential PET-MAD, relaxations and nudged elastic bands for a vacancy's hops (59 atoms, at least 9 paths, minima and saddles relaxed again with 239 atoms): 4.6 min on 16 vCPUs (AMD EPYC).", "The learned potential PET-MAD, finite-difference Hessian to precondition DFT's steps, 5 runs (59 atoms): 37 to 42 s each on 4 vCPUs (AMD EPYC), summing to 3.3 min.", "Our DFT code, r²SCAN+rVV10 single point, 10 runs (59 atoms, 1 k-point, charged cell): 24 to 31 s each on 4 vCPUs (AMD EPYC), summing to 4.7 min.", "Together these used 1.8 vCPU-hours."]}}